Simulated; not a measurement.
{"formula": "Sc5Ni2Sn", "space_group": "I4/mcm", "property": "Mössbauer parameters", "of": {"nucleus": "119Sn"}, "method": {"name": "r²SCAN", "program": "dft", "known_error": "In our tests its isomer shifts missed 27 measured ones by 0.12 mm/s on average, and its splittings were typically a quarter off, and too large for tin(II)."}, "notes": ["The parameters are for atoms at rest. Velocities are for the γ ray of 23.87 keV. The splitting has the sign of eQVzz, for the excited level's tabulated quadrupole moment Q of −132 mb (Stone, IAEA, INDC(NDS)-0833, 2021).", "The hyperfine field rests on the calculated magnetic order, leaves out its orbital and dipolar parts, and isn't given as a value. At Sb in Pd₂MnSb it was 15% too large (Phys. Rev. C 13, OSTI 7362589).", "The isomer shift is against CaSnO₃ or SnO₂, from the density at the nucleus by a straight line that is fitted to the measured shifts of 27 sites. How well it ranks similar crystals hasn't been tested.", "Spin–orbit coupling is left out, which can move the gradients at and beside Sn. In our tests it moved some heavy elements' by next to nothing, and Bi's in Bi₂Se₃ by over half.", "The gradients are those of the magnetic state, whose order, uneven filling of the orbitals or slight distortion can give a site a gradient or an asymmetry that the structure's symmetry forbids."], "caution": "The crystal's structure or ground state is in some doubt; see the notes after the results.", "values": {"sites": {"Sn": {"isomer_shift_mm_per_s": 1.74, "quadrupole_splitting_mm_per_s": 0.31, "Vzz_1e21_V_per_m2": -3.7, "asymmetry": 0, "Vzz_axis": "along c (towards a neighbouring Sc)", "contact_hyperfine_field_T": null}}}, "structure": {"cell": {"a": 7.191, "c": 12.427}, "sites": [["Sc", "4c", 0, 0, 0], ["Sc", "16l", 0.159, 0.659, 0.1342], ["Ni", "8h", 0.3713, 0.8713, 0], ["Sn", "4a", 0, 0, 0.25]], "relaxed_in": "r²SCAN", "starting_structure": "a calculated one from the Alexandria database"}, "ground_state": {"method": "r²SCAN", "program": "dft", "energy_above_hull_meV_per_atom": 31, "magnetic_order": "ferromagnetic", "kind_of_order_is_decided_in_this_method": false}, "notes_on_the_results": {"notes": ["At Sn the calculation gives a contact hyperfine field of −0.4 T, counted as positive along the crystal's net spin moment.", "By Löwdin's projections, Sn's valence shell holds 1.44 s and 3.68 p electrons, of which the p orbital along the axis of Vzz holds 1.23 electrons, and the two across it 1.23 each on average. These counts move charge from anions to cations, so they compare only between sites with like neighbours, and to about 0.03 electron. In our tests an imbalance of under 0.2 electron followed the gradient poorly. In a few test crystals an s electron was worth about +3.6 mm/s of shift, and a p electron −0.4.", "The remaining notes are on the crystal's structure and ground state.", "The magnetic order is undecided, since the lowest states are too close to rank with confidence. DFT often gives a metal weak moments that the real one lacks, so this one's may not be real."]}, "run_times": {"this_property": ["r²SCAN single point with electric field gradients, 2 runs (16 atoms, spin-polarised): 62 s (288 k-points) and 78 s (600 k-points) on 16 vCPUs (AMD EPYC).", "r²SCAN single point (16 atoms, 288 k-points, spin-polarised): 53 s on 16 vCPUs (AMD EPYC).", "Together these used 51 vCPU-minutes."]}}